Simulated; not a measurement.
{"formula": "MgNiIn3", "space_group": "P2_1/m", "property": "orbital make-up of the electronic states", "method": {"name": "r²SCAN, with Löwdin's projections of the states", "program": "our DFT code", "known_error": "In our tests on 61 crystals, our DFT code and VASP agreed within 0.05 eV on a centre and 1 point on a share nine times in ten, but another choice of orbitals often changes a share by 10 to 60% of itself, and typically moves a centre by 0.1 eV, or by 0.3 for an early metal's d and 0.7 for a metal's p."}, "notes": ["Our DFT code projects the states on free atoms' orbitals, made orthogonal by Löwdin's method, and our own script averages over energy, so counts and shares are approximate.", "A shell's centre is the mean energy of the middle 80% of its filled states, over all its element's atoms, and its marks are the means around their 10% and 90% points. Its count includes its share of the bonds, so a formally empty shell has one too.", "Energies are from the Fermi level, and states are counted down to −12 eV, or −17 for In 5s and In 5p. A shell may have gaps between its marks, so its centre is a mean and needn't be a level. Weight in a distant band can pull a mark far out, and the centre too.", "Densities of states are of both spins, and are converged to about 5%, except beside narrow peaks and in dips. Those at the Fermi level are averaged over about 0.1 eV, so beside a steep edge they take in its tail.", "The rest of the states lies in shells that aren't named, such as most elements' outer s, or in no orbital, as between the atoms. Most metals' empty p shells aren't projected on, so their neighbours' counts and shares take in part of that weight.", "These states are calculated without spin–orbit coupling, which would split In 5p."], "values": {"filled_shells": {"Ni 3d": {"electrons_per_atom": 9.0, "centre_eV": -1.79, "lower_mark_eV": -2.8, "upper_mark_eV": -1.0}, "In 5s": {"electrons_per_atom": 1.2, "centre_eV": -5.8, "lower_mark_eV": -9.1, "upper_mark_eV": -1.9}, "In 5p": {"electrons_per_atom": 2.3, "centre_eV": -3.45, "lower_mark_eV": -7.6, "upper_mark_eV": -0.7}}, "states_at_the_fermi_level_per_eV_per_atom": 0.34, "mean_states_per_eV_per_atom_in_ranges_from_the_fermi_level": {"−1.5 to 0 eV": 0.64, "−0.3 to 0 eV": 0.34, "0 to 0.3 eV": 0.33, "0 to 1.5 eV": 0.36}, "shares_at_the_fermi_level_percent": {"In 5p": 52, "Ni 3d": 21, "In 5s": 12, "the rest": 14}, "states_at_the_fermi_level_per_eV_per_atom_of_its_element": {"Ni 3d": 0.36, "In 5s": 0.07, "In 5p": 0.3}}, "structure": {"cell": {"a": 6.522, "b": 4.182, "c": 7.869, "beta": 104}, "sites": [["Mg", "2e", 0.2253, 0.25, 0.1799], ["Ni", "2e", 0.4785, 0.25, 0.7525], ["In", "2e", 0.0678, 0.25, 0.6811], ["In", "2e", 0.6446, 0.25, 0.4669], ["In", "2e", 0.6846, 0.25, 0.0791]], "relaxed_in": "r²SCAN", "starting_structure": "a calculated one from the Alexandria database"}, "ground_state": {"method": "r²SCAN", "program": "our DFT code", "energy_above_hull_meV_per_atom": 69, "magnetic_order": "none"}, "notes_on_the_results": {"notes": ["Within 1.5 eV of the Fermi level the density of states, per eV and atom and averaged over about 0.1 eV, is highest (1.36) at the lower end of that range. Within 1.5 eV of the Fermi level it is lowest (0.28) at +0.45 eV."]}, "run_times": {"this_property": ["Our DFT code, r²SCAN single point with density of states (10 atoms, 270 k-points, 1,584-point k-mesh for the density of states): 52 s on 16 vCPUs (AMD EPYC)."]}}